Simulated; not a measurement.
{"series": "Pairs of H in oxygen vacancies in amorphous In₂O₃", "what_changes": "the site, named by the metals about the O that was taken out", "about": "These values are gathered from the members' own records, and the series may have further members that aren't given here. A pair of members is compared in the methods that have both. The methods disagree on it if two put it in opposite orders, each by more than any stated margin, and it's otherwise too close to tell if one is within that margin. Signs are counted likewise. A percentage is null where the mean size is within the margin. Agreement between methods doesn't show that they're right.", "quantities": [{"quantity": "the level (+2/0) from the conduction edge, in eV"}, {"quantity": "the level (+2/0) from the conduction edge once each charge has made the most downhill of its lowest few hops, if any, in eV"}, {"quantity": "the formation energy at charge +2, in eV"}, {"quantity": "the formation energy at charge 0, in eV"}, {"quantity": "the barrier of the lowest hop found at charge 0 (from two H on metals to one H on metal and a hydroxyl), in eV", "methods_and_checks": ["Plane-wave PAW DFT, in periodic amorphous cells of about 72 metal atoms that a learned potential quenched and r²SCAN relaxed. r²SCAN found the structures, and the hybrids are single points there. DD-PBE0 has 1/ε∞ of exact exchange, and HISS is a double range-separated hybrid. \"HSE06, relaxed\" is no single point, but has each structure converged again in HSE06. At each charge DFT relaxed starting structures about the site, and for a full shell that stayed there a learned potential proposed more. The lowest form at the site was taken, which needn't be the lowest in the cell. Where hops were searched, it then settled, step by step, into any lower minimum that it reaches with its electrons kept, either over less than 0.2 eV or, if that minimum is no hop away, by a way no higher than its lowest hop. Values are for the settled form unless they say otherwise. At charge 0 only forms with both H on metals were searched, and others may lie lower. At +2, which was searched less widely, the pair is H₂, or one H on metal with a hydroxyl near it. A hop moves an O or H by over 1.5 Å to another site, or changes what an H is bonded to. It keeps any trapped electrons at every minimum and saddle on its way, and in r²SCAN has a barrier back of at least 0.15 eV. Its barrier is r²SCAN's highest saddle over the start, with no zero-point energy or correction for images. Where it has several, those within 0.1 eV of that one were tested too, and some lower ones, as where its prefactor is large. Its rate adds the waiting time over any of them that lengthens the wait by a quarter or more in some method. An untested one may still be the slowest. A rate is along that one way, and counts no time in any minimum but the start. A hop's end may fall further. A single hop may be undone, so these aren't the activation energies of diffusion. A hop is a site's lowest of its sort in r²SCAN, even where the defect would sooner ionise. A site has no value where none of that sort was converged, and may have none where its search suggests a lower one, so those that have one needn't be typical. Nor has it one in a method in which the hop is shallow, with a filled level at its start or a counted saddle over the conduction edge or within 0.3 eV of it. Against the RPA at the same structures, 36 barriers of defects with H were on average 12% lower in r²SCAN, and 7 to 8% in HSE06 and DD-PBE0, while HISS's scattered by 12%. For 24 of bare vacancies, the root mean square difference was 5% in HSE06 and DD-PBE0, 10% in r²SCAN and 14% in HISS. Converged again in cells eight times as large, in r²SCAN at the lower cutoff, 61 barriers moved by 0.10 eV (root mean square; 12% of their mean), and most where the defect rearranges the film widely. Nine more had saddles whose filled level lay over r²SCAN's conduction edge or within 0.3 eV of it, and at least four of those ionised. Even with their electrons kept at the defect, the nine fell by 25% on average (17% in HSE06 at those structures), and two by over 75%. We found no measured barrier or rate that is known to be this defect's, so these values are unchecked. Models of films' anneals and transistors' drift that were built on like calculations have missed their tests against measurements."], "members": [{"member": "cell 1, site 115 (In4)", "note": "Its defect led to a lower form of the cell.", "r²SCAN": 0.88, "HSE06": 0.95, "DD-PBE0": 0.96, "HISS": 1.25, "HSE06, relaxed": 0.94}, {"member": "cell 2, site 152 (In4)", "note": "In r²SCAN it would probably ionise first.", "r²SCAN": 1.38, "HSE06": 1.23, "DD-PBE0": 1.24, "HISS": 1.27}, {"member": "cell 4, site 148 (In4)", "r²SCAN": 1.42, "HSE06": 1.44, "DD-PBE0": 1.44, "HISS": 1.68, "HSE06, relaxed": 1.44}, {"member": "cell 6, site 162 (In4)", "note": "In r²SCAN it would probably ionise first.", "r²SCAN": 1.13, "HSE06": 1.21, "DD-PBE0": 1.21, "HISS": 1.44, "HSE06, relaxed": 1.22}], "agreement": {"margin": 0.05, "all methods": {"on_each_member's_sign": {"agree": 4, "disagree": 0}, "on_each_pair's_order": {"agree": 3, "disagree": 1, "too_close_to_tell": 2}}, "HSE06 against r²SCAN": {"on_each_member's_sign": {"agree": 4, "disagree": 0}, "on_each_pair's_order": {"agree": 4, "disagree": 0, "too_close_to_tell": 2}, "mean_difference": 0.005, "mean_absolute_difference_as_percent_of_the_mean_size": 6.7, "mean_absolute_difference_in_changes_between_members_as_percent_of_their_mean_size": 39.6}, "DD-PBE0 against r²SCAN": {"on_each_member's_sign": {"agree": 4, "disagree": 0}, "on_each_pair's_order": {"agree": 4, "disagree": 0, "too_close_to_tell": 2}, "mean_difference": 0.01, "mean_absolute_difference_as_percent_of_the_mean_size": 6.7, "mean_absolute_difference_in_changes_between_members_as_percent_of_their_mean_size": 38.5}, "HISS against r²SCAN": {"on_each_member's_sign": {"agree": 4, "disagree": 0}, "on_each_pair's_order": {"agree": 3, "disagree": 1, "too_close_to_tell": 2}, "mean_difference": 0.208, "mean_absolute_difference_as_percent_of_the_mean_size": 21.8, "mean_absolute_difference_in_changes_between_members_as_percent_of_their_mean_size": 79.7}, "HSE06, relaxed against r²SCAN": {"on_each_member's_sign": {"agree": 3, "disagree": 0}, "on_each_pair's_order": {"agree": 3, "disagree": 0}, "mean_difference": 0.0567, "mean_absolute_difference_as_percent_of_the_mean_size": 5.0, "mean_absolute_difference_in_changes_between_members_as_percent_of_their_mean_size": 13.0}}}, {"quantity": "the barrier of the lowest hop found at charge 0 (H moves among the metals), in eV", "methods_and_checks": ["Plane-wave PAW DFT, in periodic amorphous cells of about 72 metal atoms that a learned potential quenched and r²SCAN relaxed. r²SCAN found the structures, and the hybrids are single points there. DD-PBE0 has 1/ε∞ of exact exchange, and HISS is a double range-separated hybrid. \"HSE06, relaxed\" is no single point, but has each structure converged again in HSE06. At each charge DFT relaxed starting structures about the site, and for a full shell that stayed there a learned potential proposed more. The lowest form at the site was taken, which needn't be the lowest in the cell. Where hops were searched, it then settled, step by step, into any lower minimum that it reaches with its electrons kept, either over less than 0.2 eV or, if that minimum is no hop away, by a way no higher than its lowest hop. Values are for the settled form unless they say otherwise. At charge 0 only forms with both H on metals were searched, and others may lie lower. At +2, which was searched less widely, the pair is H₂, or one H on metal with a hydroxyl near it. A hop moves an O or H by over 1.5 Å to another site, or changes what an H is bonded to. It keeps any trapped electrons at every minimum and saddle on its way, and in r²SCAN has a barrier back of at least 0.15 eV. Its barrier is r²SCAN's highest saddle over the start, with no zero-point energy or correction for images. Where it has several, those within 0.1 eV of that one were tested too, and some lower ones, as where its prefactor is large. Its rate adds the waiting time over any of them that lengthens the wait by a quarter or more in some method. An untested one may still be the slowest. A rate is along that one way, and counts no time in any minimum but the start. A hop's end may fall further. A single hop may be undone, so these aren't the activation energies of diffusion. A hop is a site's lowest of its sort in r²SCAN, even where the defect would sooner ionise. A site has no value where none of that sort was converged, and may have none where its search suggests a lower one, so those that have one needn't be typical. Nor has it one in a method in which the hop is shallow, with a filled level at its start or a counted saddle over the conduction edge or within 0.3 eV of it. Against the RPA at the same structures, 36 barriers of defects with H were on average 12% lower in r²SCAN, and 7 to 8% in HSE06 and DD-PBE0, while HISS's scattered by 12%. For 24 of bare vacancies, the root mean square difference was 5% in HSE06 and DD-PBE0, 10% in r²SCAN and 14% in HISS. Converged again in cells eight times as large, in r²SCAN at the lower cutoff, 61 barriers moved by 0.10 eV (root mean square; 12% of their mean), and most where the defect rearranges the film widely. Nine more had saddles whose filled level lay over r²SCAN's conduction edge or within 0.3 eV of it, and at least four of those ionised. Even with their electrons kept at the defect, the nine fell by 25% on average (17% in HSE06 at those structures), and two by over 75%. We found no measured barrier or rate that is known to be this defect's, so these values are unchecked. Models of films' anneals and transistors' drift that were built on like calculations have missed their tests against measurements."], "members": [{"member": "cell 1, site 115 (In4)", "note": "Its defect led to a lower form of the cell.", "r²SCAN": 1.57, "HSE06": 1.51, "DD-PBE0": 1.52, "HISS": 1.55, "HSE06, relaxed": 1.5}, {"member": "cell 2, site 152 (In4)", "note": "In r²SCAN it would probably ionise first.", "r²SCAN": 1.22, "HSE06": 1.01, "DD-PBE0": 1.03, "HISS": 0.84}, {"member": "cell 3, site 153 (In4)", "note": "In r²SCAN it would probably ionise first.", "r²SCAN": 0.46, "HSE06": 0.51, "DD-PBE0": 0.51, "HISS": 0.58, "HSE06, relaxed": 0.53}, {"member": "cell 4, site 148 (In4)", "r²SCAN": 0.92, "HSE06": 0.92, "DD-PBE0": 0.92, "HISS": 0.99, "HSE06, relaxed": 0.93}, {"member": "cell 5, site 174 (In3)", "r²SCAN": 0.28, "HSE06": 0.26, "DD-PBE0": 0.26, "HISS": 0.27, "HSE06, relaxed": 0.26}, {"member": "cell 6, site 162 (In4)", "note": "In r²SCAN it would probably ionise first.", "r²SCAN": 0.71, "HSE06": 0.62, "DD-PBE0": 0.62, "HISS": 0.59, "HSE06, relaxed": 0.58}, {"member": "cell 7, site 129 (In4)", "r²SCAN": 0.35, "HSE06": 0.36, "DD-PBE0": 0.36, "HSE06, relaxed": 0.36}]}, {"quantity": "the energy of filling the same site's vacancy from H₂, from charge 0 to 0, for each H and with electrons at the conduction edge, in eV", "methods_and_checks": ["Plane-wave PAW DFT, in periodic amorphous cells of about 72 metal atoms that a learned potential quenched and r²SCAN relaxed. r²SCAN found the structures, and the hybrids are single points there. DD-PBE0 has 1/ε∞ of exact exchange, and HISS is a double range-separated hybrid. \"HSE06, relaxed\" is no single point, but has each structure converged again in HSE06. At each charge DFT relaxed starting structures about the site, and for a full shell that stayed there a learned potential proposed more. The lowest form at the site was taken, which needn't be the lowest in the cell. Where hops were searched, it then settled, step by step, into any lower minimum that it reaches with its electrons kept, either over less than 0.2 eV or, if that minimum is no hop away, by a way no higher than its lowest hop. Values are for the settled form unless they say otherwise. At charge 0 only forms with both H on metals were searched, and others may lie lower. At +2, which was searched less widely, the pair is H₂, or one H on metal with a hydroxyl near it. A formation energy has the Fermi level at the conduction edge, counts O from ½O₂ and H from ½H₂ at rest, and has Kumagai and Oba's correction for a charge's images. A level (q/q′) is the Fermi level at which those charges tie. Levels are counted from the same method's conduction edge in the perfect cell, with its atoms at rest, so a negative one is in the gap and a positive one in the band. A site that has no such form, as one that traps nothing, has no value. From each method's conduction edge, 29 levels lay on average 0.57 eV higher in r²SCAN than in the RPA with G₀W₀'s edge, and 0.40 higher in HSE06 (19 and 14% of G₀W₀'s gap). DD-PBE0's and HISS's differed from the RPA's by 2 and 5% of it (root mean squares), though their gaps are 17% wider. In a larger sample r²SCAN's offset from the RPA was about 60% greater in Ga₂O₃ than in In-rich films, and HSE06's 35% (from seven and eight levels), so both probably understate a fall in levels with Ga. Shallow forms may ionise in a larger cell, and are commonest in films with little Ga. We found no measured thermodynamic level or formation energy of this defect in an amorphous film, so those and their trends with composition are unchecked. HSE06's gap of amorphous InGaZnO₄ is 21% under measured ones, and DD-PBE0's and HISS's are 8 to 9% over."], "members": [{"member": "cell 2, site 152 (In4)", "note": "The bare vacancy is shallow in r²SCAN.", "r²SCAN": 0.12, "HSE06": 0.23, "DD-PBE0": 0.22, "HISS": 0.17}, {"member": "cell 4, site 148 (In4)", "r²SCAN": 0.54, "HSE06": 0.61, "DD-PBE0": 0.6, "HISS": 0.51, "HSE06, relaxed": 0.61}, {"member": "cell 6, site 162 (In4)", "note": "The bare vacancy is shallow in r²SCAN.", "r²SCAN": 0.58, "HSE06": 0.55, "DD-PBE0": 0.54, "HISS": 0.37}, {"member": "cell 7, site 129 (In4)", "note": "The bare vacancy is shallow in r²SCAN.", "r²SCAN": 0.54, "HSE06": 0.58, "DD-PBE0": 0.57, "HISS": 0.5, "HSE06, relaxed": 0.58}], "agreement": {"margin": 0.05, "all methods": {"on_each_member's_sign": {"agree": 4, "disagree": 0}, "on_each_pair's_order": {"agree": 3, "disagree": 0, "too_close_to_tell": 3}}, "HSE06 against r²SCAN": {"on_each_member's_sign": {"agree": 4, "disagree": 0}, "on_each_pair's_order": {"agree": 3, "disagree": 0, "too_close_to_tell": 3}, "mean_difference": 0.0475, "mean_absolute_difference_as_percent_of_the_mean_size": 14.0, "mean_absolute_difference_in_changes_between_members_as_percent_of_their_mean_size": 32.6}, "DD-PBE0 against r²SCAN": {"on_each_member's_sign": {"agree": 4, "disagree": 0}, "on_each_pair's_order": {"agree": 3, "disagree": 0, "too_close_to_tell": 3}, "mean_difference": 0.0375, "mean_absolute_difference_as_percent_of_the_mean_size": 12.9, "mean_absolute_difference_in_changes_between_members_as_percent_of_their_mean_size": 32.6}, "HISS against r²SCAN": {"on_each_member's_sign": {"agree": 4, "disagree": 0}, "on_each_pair's_order": {"agree": 3, "disagree": 0, "too_close_to_tell": 3}, "mean_difference": -0.0575, "mean_absolute_difference_as_percent_of_the_mean_size": 18.5, "mean_absolute_difference_in_changes_between_members_as_percent_of_their_mean_size": 57.2}, "HSE06, relaxed against r²SCAN": {"on_each_member's_sign": {"agree": 2, "disagree": 0}, "on_each_pair's_order": {"agree": 0, "disagree": 0, "too_close_to_tell": 1}, "mean_difference": 0.055, "mean_absolute_difference_as_percent_of_the_mean_size": 10.2, "mean_absolute_difference_in_changes_between_members_as_percent_of_their_mean_size": null}}}, {"quantity": "the energy of filling the same site's vacancy from H₂, from charge +2 to 0, for each H and with electrons at the conduction edge, in eV", "methods_and_checks": ["Plane-wave PAW DFT, in periodic amorphous cells of about 72 metal atoms that a learned potential quenched and r²SCAN relaxed. r²SCAN found the structures, and the hybrids are single points there. DD-PBE0 has 1/ε∞ of exact exchange, and HISS is a double range-separated hybrid. \"HSE06, relaxed\" is no single point, but has each structure converged again in HSE06. At each charge DFT relaxed starting structures about the site, and for a full shell that stayed there a learned potential proposed more. The lowest form at the site was taken, which needn't be the lowest in the cell. Where hops were searched, it then settled, step by step, into any lower minimum that it reaches with its electrons kept, either over less than 0.2 eV or, if that minimum is no hop away, by a way no higher than its lowest hop. Values are for the settled form unless they say otherwise. At charge 0 only forms with both H on metals were searched, and others may lie lower. At +2, which was searched less widely, the pair is H₂, or one H on metal with a hydroxyl near it. A formation energy has the Fermi level at the conduction edge, counts O from ½O₂ and H from ½H₂ at rest, and has Kumagai and Oba's correction for a charge's images. A level (q/q′) is the Fermi level at which those charges tie. Levels are counted from the same method's conduction edge in the perfect cell, with its atoms at rest, so a negative one is in the gap and a positive one in the band. A site that has no such form, as one that traps nothing, has no value. From each method's conduction edge, 29 levels lay on average 0.57 eV higher in r²SCAN than in the RPA with G₀W₀'s edge, and 0.40 higher in HSE06 (19 and 14% of G₀W₀'s gap). DD-PBE0's and HISS's differed from the RPA's by 2 and 5% of it (root mean squares), though their gaps are 17% wider. In a larger sample r²SCAN's offset from the RPA was about 60% greater in Ga₂O₃ than in In-rich films, and HSE06's 35% (from seven and eight levels), so both probably understate a fall in levels with Ga. Shallow forms may ionise in a larger cell, and are commonest in films with little Ga. We found no measured thermodynamic level or formation energy of this defect in an amorphous film, so those and their trends with composition are unchecked. HSE06's gap of amorphous InGaZnO₄ is 21% under measured ones, and DD-PBE0's and HISS's are 8 to 9% over."], "members": [{"member": "cell 2, site 152 (In4)", "r²SCAN": 0.66, "HSE06": 0.62, "DD-PBE0": 0.33, "HISS": 0.26}, {"member": "cell 3, site 153 (In4)", "r²SCAN": 1.43, "HSE06": 1.27, "DD-PBE0": 1.0, "HISS": 0.82, "HSE06, relaxed": 1.23}, {"member": "cell 4, site 148 (In4)", "r²SCAN": 0.8, "HSE06": 0.74, "DD-PBE0": 0.45, "HISS": 0.33, "HSE06, relaxed": 0.7}, {"member": "cell 5, site 174 (In3)", "r²SCAN": 1.28, "HSE06": 1.14, "DD-PBE0": 0.86, "HISS": 0.66, "HSE06, relaxed": 1.09}, {"member": "cell 7, site 129 (In4)", "r²SCAN": 0.97, "HSE06": 0.88, "DD-PBE0": 0.59, "HISS": 0.49, "HSE06, relaxed": 0.84}], "agreement": {"margin": 0.05, "all methods": {"on_each_member's_sign": {"agree": 5, "disagree": 0}, "on_each_pair's_order": {"agree": 10, "disagree": 0}}, "HSE06 against r²SCAN": {"on_each_member's_sign": {"agree": 5, "disagree": 0}, "on_each_pair's_order": {"agree": 10, "disagree": 0}, "mean_difference": -0.098, "mean_absolute_difference_as_percent_of_the_mean_size": 9.5, "mean_absolute_difference_in_changes_between_members_as_percent_of_their_mean_size": 15.8}, "DD-PBE0 against r²SCAN": {"on_each_member's_sign": {"agree": 5, "disagree": 0}, "on_each_pair's_order": {"agree": 10, "disagree": 0}, "mean_difference": -0.382, "mean_absolute_difference_as_percent_of_the_mean_size": 37.2, "mean_absolute_difference_in_changes_between_members_as_percent_of_their_mean_size": 13.4}, "HISS against r²SCAN": {"on_each_member's_sign": {"agree": 5, "disagree": 0}, "on_each_pair's_order": {"agree": 10, "disagree": 0}, "mean_difference": -0.516, "mean_absolute_difference_as_percent_of_the_mean_size": 50.2, "mean_absolute_difference_in_changes_between_members_as_percent_of_their_mean_size": 28.7}, "HSE06, relaxed against r²SCAN": {"on_each_member's_sign": {"agree": 4, "disagree": 0}, "on_each_pair's_order": {"agree": 6, "disagree": 0}, "mean_difference": -0.155, "mean_absolute_difference_as_percent_of_the_mean_size": 13.8, "mean_absolute_difference_in_changes_between_members_as_percent_of_their_mean_size": 16.4}}}]}